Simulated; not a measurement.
{"formula": "FrVOCl4", "space_group": "C2", "property": "relaxed structure and formation energy", "method": {"name": "r²SCAN+U+rVV10 (U = 1 eV on V)", "program": "dft", "known_error": "On oxides and halides with a U in our tests, it missed measured formation enthalpies by 0.03 eV per atom and volumes by 2% on average."}, "notes": ["DFT took every step of the relaxation. No distortion of lower symmetry was looked for, except any that an order of spins or orbitals brings, so the crystal may be unstable against one.", "The values with spin–orbit coupling rest on a further run, with no atom moved. All the others leave it out.", "The hull is built from a list of measured and predicted phases of these elements, in the same method. Most of those were relaxed by a learned potential and then loosely by DFT, which in a few left the potential's cell as it was.", "The energies of the metals with a U, and of O₂, F₂ and Cl₂, each have a shift that is fitted to measured formation enthalpies.", "A label such as Cl1 counts that element's sites, in the structure's order.", "The formation energy is relative to bcc Fr (a calculated form, as the solid has never been made), V's fitted energy, O₂'s fitted energy and Cl₂'s fitted energy.", "Our list of phases has no other structure of this formula, so none was compared.", "Nearly all the compounds of Fr from which the hull is built are copies of like elements' compounds, so a missing competing phase is likelier than usual.", "Francium has no stable isotope, so this crystal is radioactive.", "In our tests on five chlorides and bromides, the gap in r²SCAN with a U was up to 1.5 eV too narrow."], "values": {"formation_energy_eV_per_atom": -1.709, "energy_above_hull_meV_per_atom": 3, "band_gap_eV": 1.56, "gap_is_direct": true, "least_direct_gap_eV": 1.56, "density_g_per_cm3": 3.76, "volume_Å3_per_atom": 27.27, "magnetic_order": "none", "formation_energy_with_spin_orbit_eV_per_atom": -1.709, "band_gap_with_spin_orbit_eV": 1.56, "least_direct_gap_with_spin_orbit_eV": 1.56, "dimensions_of_bonding": 3, "is_polar": true, "nearest_neighbours_Å": {"V–O": 1.57, "V–Cl": 2.25, "Fr–O": 3.54}, "neighbours": {"Fr": "2 O at 3.54 Å and 10 Cl at 3.58 to 3.67 Å [FrO₂Cl₁₀ cuboctahedron]", "V": "1 O at 1.57 Å and 4 Cl (2 at 2.25 and 2 at 2.29 Å) [VOCl₄ square pyramid]", "O": "1 V at 1.57 Å and 2 Fr at 3.54 Å", "Cl1": "1 V at 2.25 Å and 2 Fr at 3.58 and 3.67 Å", "Cl2": "1 V at 2.29 Å and 3 Fr (2 at 3.60 and 1 at 3.64 Å)"}, "lowest_mixture_of_other_formulas": [{"formula": "Fr2VCl6", "space_group": "I4/mmm", "share_of_atoms": 0.571, "formation_energy_eV_per_atom": -1.798, "structure_is_by_analogy": true}, {"formula": "VOCl3", "space_group": "P-42_1m", "share_of_atoms": 0.185, "formation_energy_eV_per_atom": -1.44, "structure_is_by_analogy": true}, {"formula": "V2O5", "space_group": "P4/n", "share_of_atoms": 0.148, "formation_energy_eV_per_atom": -2.272, "structure_is_from": "our own calculations"}, {"formula": "FrCl5", "space_group": "C2/m", "share_of_atoms": 0.095, "formation_energy_eV_per_atom": -0.857, "structure_is_by_analogy": true}], "energy_above_that_mixture_meV_per_atom": 3}, "structure": {"cell": {"a": 11.011, "b": 5.281, "c": 6.979, "beta": 109.84}, "sites": [["Fr", "2a", 0, 0, 0], ["V", "2b", 0, 0.409, 0.5], ["O", "2b", 0, 0.1124, 0.5], ["Cl", "4c", 0.149, 0.5117, 0.3585], ["Cl", "4c", 0.1522, 0.5052, 0.8077]], "relaxed_in": "r²SCAN+U+rVV10 (U = 1 eV on V)", "before_relaxation": {"source": "a guess, made by putting other elements into another crystal's structure, with its cell estimated from like compounds, by learned potentials and a fit to DFT's volumes", "space_group": "C2", "cell": {"a": 12.062, "b": 5.637, "c": 7.16, "beta": 113.8}, "sites": [["Fr", "2a", 0, 0, 0], ["V", "2b", 0, 0.4132, 0.5], ["O", "2b", 0, 0.1293, 0.5], ["Cl", "4c", 0.1358, 0.51, 0.3643], ["Cl", "4c", 0.1494, 0.5079, 0.8137]]}}, "notes_on_the_results": {"notes": ["The V₂O₅ in the mixture lies 12 meV per atom below a measured form, which is in space group Pmmn (COD 2020756).", "The relaxed crystal is itself among the listed phases, one built by analogy with a form of CsVOCl₄.", "No moments survive from a start with parallel spins.", "Occupations of the d shells' natural orbitals, out of 1 for each spin, with U = 1 eV on V: V, 0.41, 0.40, 0.34, 0.33, 0.20 in both spins.", "The band gap is direct, at the zone-boundary point k = (1, 0, 0). The valence bands are as high at a point near k = (0.75, 0.03, 0), to within 0.01 eV. Here k is in the reciprocal axes of the conventional cell."]}, "run_times": {"relaxation_and_ground_state": ["r²SCAN+U+rVV10 single point, 3 runs (7 atoms): from 43 s (36 k-points) to 2.1 min (48 k-points, spin-polarised) on 4 vCPUs (Intel Xeon), summing to 4.1 min.", "r²SCAN+U+rVV10 relaxation, 2 runs (7 atoms): 68 s (60 k-points, 2 steps) and 6.8 min (48 k-points, 11 steps) on 4 vCPUs (Intel Xeon).", "r²SCAN+U+rVV10 single point with band energies, 2 runs (7 atoms, 245 k-points): 13 s (bands at 28 k-points) and 21 s (bands at 106 k-points) on 16 vCPUs (Intel Xeon).", "r²SCAN+U+rVV10+SOC single point with band energies (7 atoms, 36 k-points, bands at 11 k-points): 23 s on 16 vCPUs (Intel Xeon).", "Together these used 63 vCPU-minutes."]}}